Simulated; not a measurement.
{"formula": "BaSiO3", "space_group": "P2_12_12_1", "property": "refractive index and optical absorption", "method": {"name": "r²SCAN by independent particles, moved to HSE06's gap, without excitons, local fields, phonons or spin–orbit coupling", "program": "dft", "known_error": "In our tests on 54 crystals with direct gaps over 1.2 eV, it missed the refractive index measured below the gap by 3% on average, while Abbe numbers were about a quarter too high, and absorption near the edge was often only half the measured."}, "notes": ["The onsets share the error of HSE06's gap. In our tests on 19 crystals other than halides to which it gave over 6 eV, HSE06 missed the measured gap, mostly an edge of absorption, by 0.65 eV on average, and was usually too narrow.", "The remaining notes are on the crystal's structure and ground state.", "A real form can lie above another if it is made at high pressure or temperature. DFT can also misrank two forms, as r²SCAN puts rutile above anatase, and hcp Co above bcc.", "The gap in r²SCAN is typically 20 to 30% too narrow, by our tests."], "values": {"refractive_index_at_long_wavelengths": 1.67, "electronic_permittivity": 2.79, "refractive_index_at_589_nm": 1.69, "refractive_index_at_589_nm_by_polarisation": {"along a": 1.68, "along b": 1.68, "along c": 1.69}, "birefringence_at_long_wavelengths": 0.013, "birefringence_at_589_nm": 0.013, "abbe_number": 62, "onset_of_direct_absorption_at_1_per_μm_eV": 7.07, "onset_above_band_gap_eV": 0.69, "onset_of_direct_absorption_at_10_per_μm_eV": 7.55, "direct_absorption_at_589_nm_per_μm": 0, "efficiency_of_an_ideal_solar_cell_0.5_μm_thick_by_direct_absorption_percent": 0.0}, "measured": ["Measured: refractive index 1.67."], "structure": {"cell": {"a": 4.589, "b": 5.617, "c": 12.473}, "sites": [["Ba", "4a", 0.2292, 0.1868, 0.1425], ["Si", "4a", 0.176, 0.8005, 0.9266], ["O", "4a", 0.177, 0.28, 0.5433], ["O", "4a", 0.2413, 0.0762, 0.9041], ["O", "4a", 0.2435, 0.6142, 0.8328]], "relaxed_in": "r²SCAN", "starting_structure": "a calculated one from the Materials Project"}, "ground_state": {"method": "r²SCAN", "program": "dft", "energy_above_hull_meV_per_atom": 15, "magnetic_order": "none"}, "notes_on_the_results": {"notes": ["Every transition is moved up by 1.02 eV, which makes the least direct gap 6.50 eV, as in HSE06. The band gap in HSE06 is 6.38 eV, and without phonons nothing is absorbed between the two.", "The transition across r²SCAN's least direct gap, at Γ, is weak: its Kane energy 2|p|²/m is 0.36 eV, as a mean over polarisations (0.00 along a, 1.1 along b and 0.00 along c). The first transition at that point whose mean Kane energy is 1 eV or more lies 0.66 eV higher.", "Direct absorption that is under 1 per μm, but can still matter in a thick piece, begins at the least direct gap of 6.50 eV.", "Some polarisation reaches 1 per μm at 6.77 eV, and at 7.15 eV all of them do, a spread of 0.39 eV. By axis, it is first reached at 7.09 eV along a, 6.77 eV along b and 7.15 eV along c.", "Up to 14 eV, the mean ε₂, smoothed, has peaks of 3.0 at 9.6 eV, 3.5 at 10.5 eV and 3.1 at 11.4 eV.", "The remaining notes are on the crystal's structure and ground state.", "The crystal lies 15 meV per atom above another structure of this formula, one from the Materials Project in space group C2/c."]}, "run_times": {"this_property": ["HSE06 single point with band energies (20 atoms, 18 k-points, bands at 1 k-point): 59 s on 16 vCPUs (AMD EPYC).", "r²SCAN single point with independent-particle optics, 2 runs (20 atoms, 60 k-points): 34 s (1 k-point for the optics, 61 empty bands) and 12 min (86 empty bands) on 4 vCPUs (AMD EPYC).", "Together these used 65 vCPU-minutes."]}}